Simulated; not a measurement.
{"formula": "Cs3Mg2HgCl9", "space_group": "P-3m1", "property": "relaxed structure and formation energy", "method": {"name": "r²SCAN+rVV10", "program": "dft"}, "notes": ["A learned potential took the relaxation's first steps, and DFT finished it. No distortion of lower symmetry was looked for, except any that an order of spins or orbitals brings, so the crystal may be unstable against one.", "The values with spin–orbit coupling rest on a further run, with no atom moved. All the others leave it out.", "The hull is built from a list of measured and predicted phases of these elements, in the same method. Most of those were relaxed by a learned potential and then loosely by DFT, which in a few left the potential's cell as it was.", "A label such as Cs1 counts that element's sites, in the structure's order.", "The formation energy is relative to bcc Cs, hcp Mg, solid Hg and Cl₂ molecules.", "Our list of phases has no other structure of this formula, so none was compared.", "The gap of a halide in r²SCAN+rVV10 is typically 25 to 35% too narrow, by our tests."], "structure": {"cell": {"a": 7.236, "c": 8.88}, "sites": [["Cs", "1a", 0, 0, 0], ["Cs", "2d", "1/3", "2/3", 0.3364], ["Mg", "2d", "1/3", "2/3", 0.8425], ["Hg", "1b", 0, 0, 0.5], ["Cl", "3e", 0.5, 0, 0], ["Cl", "6i", 0.1719, 0.8281, 0.6749]], "relaxed_in": "r²SCAN+rVV10", "before_relaxation": {"source": "a calculated one from the Alexandria database", "space_group": "P-3m1", "cell": {"a": 7.372, "c": 9.066}, "sites": [["Cs", "1a", 0, 0, 0], ["Cs", "2d", "1/3", "2/3", 0.3361], ["Mg", "2d", "1/3", "2/3", 0.8434], ["Hg", "1b", 0, 0, 0.5], ["Cl", "3e", 0.5, 0, 0], ["Cl", "6i", 0.1724, 0.8276, 0.6752]]}}, "values": {"formation_energy_eV_per_atom": -2.052, "energy_above_hull_meV_per_atom": 16, "cohesive_energy_eV_per_atom": 3.29, "band_gap_eV": 2.64, "gap_is_direct": false, "least_direct_gap_eV": 2.68, "density_g_per_cm3": 3.99, "volume_Å3_per_atom": 26.84, "magnetic_order": "none", "formation_energy_with_spin_orbit_eV_per_atom": -2.05, "band_gap_with_spin_orbit_eV": 2.59, "least_direct_gap_with_spin_orbit_eV": 2.64, "dimensions_of_bonding": 3, "is_polar": false, "nearest_neighbours_Å": {"Mg–Cl": 2.51, "Hg–Cl": 2.66, "Cs–Cl": 3.6}, "neighbours": {"Cs1": "12 Cl (6 at 3.60 and 6 at 3.62 Å) [CsCl₁₂ cuboctahedron]", "Cs2": "12 Cl (9 at 3.62 and 3 at 3.65 Å) [CsCl₁₂ cuboctahedron]", "Mg": "6 Cl at 2.51 Å [MgCl₆ octahedron]", "Hg": "6 Cl at 2.66 Å [HgCl₆ octahedron]", "Cl1": "2 Mg at 2.51 Å (180° apart) and 4 Cs (2 at 3.62 and 2 at 3.65 Å)", "Cl2": "1 Mg at 2.51 Å, 1 Hg at 2.66 Å and 4 Cs (1 at 3.60 and 3 at 3.62 Å)"}, "lowest_mixture_of_other_formulas": [{"formula": "CsMgCl3", "space_group": "P6_3/mmc", "share_of_atoms": 0.667, "formation_energy_eV_per_atom": -2.352, "structure_is_from": "the Materials Project"}, {"formula": "CsHgCl3", "space_group": "P3_2", "share_of_atoms": 0.333, "formation_energy_eV_per_atom": -1.502, "structure_is_from": "the Materials Project"}], "energy_above_that_mixture_meV_per_atom": 16}, "notes_on_the_results": {"notes": ["Through its 6 Cl, Mg shares corners with 3 Mg (Mg–Cl–Mg 180°) and 3 Hg. Through its 6 Cl, Hg shares corners with 6 Mg. That count leaves out Cs.", "No moments survive from a start with parallel spins.", "The band gap is indirect, from A to Γ. The least direct gap lies at Γ."], "on_the_method": {"known_error": "On compounds with a large volume per atom in our tests, it missed measured formation enthalpies by 0.06 eV per atom and volumes by 1.7% on average. Its competing phases and elements may have used any of our builds. Put on one zero, their energies agreed within 0.13 meV per atom in nine of ten, but about one magnetic run in fifty ended in another state."}}, "run_times": {"relaxation_and_ground_state": ["The learned potential PET-MAD, first guess at the structure, which DFT may not use (15 atoms): 7 s on 4 vCPUs (AMD EPYC).", "r²SCAN+rVV10 single point, 3 runs (15 atoms): from 17 s (18 k-points) to 25 s (5×5×5 k-mesh) on 4 vCPUs (Intel Xeon), summing to 65 s.", "r²SCAN+rVV10 relaxation (15 atoms, 36 k-points, 5 steps): 10 s on 16 vCPUs (Intel Xeon).", "r²SCAN+rVV10 single point with band energies (15 atoms, 36 k-points, bands at 25 k-points): 7 s on 16 vCPUs (Intel Xeon).", "r²SCAN+rVV10 single point with band energies (15 atoms, 36 k-points, bands at 12 k-points): 24 s on 4 vCPUs (Intel Xeon).", "r²SCAN+rVV10+SOC single point with band energies (15 atoms, 18 k-points, bands at 9 k-points): 6 s on 16 vCPUs (AMD EPYC).", "Together these used 13 vCPU-minutes."]}}